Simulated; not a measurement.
{"formula": "Nb3Al", "space_group": "Pm-3n", "property": "sound speeds, the Debye temperature, and rough estimates of the thermal conductivity", "method": {"name": "Christoffel's equation for sound, starting from the crystal as relaxed in PBEsol", "program": "dft", "in_general": "The elastic constants, from strained cells in the ground state's own method, give the speeds and the Debye temperature. Cahill's model gives the conductivity of a glass, and Slack's formula a rough one for the crystal, with no scattering calculated and the anharmonicity guessed from Poisson's ratio. In our test on 51 measured crystals, with r²SCAN's elastic constants, Slack's was typically off by a factor of 2.6, either way. The ground state's own program gives the stresses. Our own scripts fit the elastic constants to them, and apply the published formulas."}, "values": {"longitudinal_sound_speed_of_a_polycrystal_in_km/s": null, "shear_sound_speed_of_a_polycrystal_in_km/s": null, "Debye_mean_of_the_sound_speeds_in_km/s": null, "highest_sound_speed_in_any_direction_in_km/s": null, "lowest_sound_speed_in_any_direction_in_km/s": null, "acoustic_impedance_of_a_polycrystal_in_MRayl": null, "Debye_temperature_from_the_elastic_constants_in_K": null, "least_lattice_thermal_conductivity_at_300_K_by_Cahill's_model_in_W/(m_K)": null, "lattice_thermal_conductivity_at_300_K_by_Slack's_formula_in_W/(m_K)": null}, "structure": {"cell": {"a": 5.144}, "sites": [["Nb", "6c", 0.25, 0, 0.5], ["Al", "2a", 0, 0, 0]], "relaxed_in": "PBEsol", "starting_structure": "a calculated one from the Materials Project"}, "notes_on_the_results": {"notes": ["Sound, from the elastic constants by the DFT code's PBEsol: not settled. Two cells with opposite strains lie on average 2.11 meV per atom lower than they would if their stress were linear in the strain, so the stresses give no reliable elastic constants. That happens where a strain of that size tips the atoms towards another arrangement."]}, "run_times": {"this_calculation": ["PBEsol relaxation in a fixed cell for the elastic constants, 3 runs (8 atoms, 13×13×13 k-mesh): from 2 s (1 step) to 43 s (7 steps) on 16 vCPUs, summing to 66 s.", "PBEsol single point for the elastic constants (8 atoms, 13×13×13 k-mesh): 14 s on 4 vCPUs (AMD EPYC).", "Together these used 19 vCPU-minutes."]}}